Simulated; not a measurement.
{"formula": "RbCrSnS4", "space_group": "Pm", "property": "effective masses", "method": {"name": "r²SCAN+rVV10 without spin–orbit coupling or phonons, as the bare bands' conductivity masses, averaged over each edge's carriers at 300 K", "program": "The DFT code and BoltzTraP2 26.3.1", "known_error": "We have no test on magnets, whose masses depend strongly on the functional."}, "notes": ["A carrier's mass is the harmonic mean over directions.", "The distance to the next band is the least at one k-point, among the states within 0.1 eV of the edge.", "The moments are held in their order, which a real crystal may have lost at 300 K. Another order, even of nearly the same energy, can halve or double a heavy mass.", "Values are capped at 50 mₑ. A heavier mass is only rough, and the interpolation's noise can make it far too light.", "The magnetic cell is 4 times as large as the crystal's primitive cell. That folds the bands, so the next band can be the same one, brought from another wavevector.", "The remaining notes are on the crystal's structure and ground state.", "Without a U, the gap in r²SCAN+rVV10 of a compound with moments on an open d shell can be several times too narrow.", "r²SCAN+rVV10 can choose the wrong magnetic order, or give one to a crystal that really has none."], "values": {"electron_mass_mₑ": 0.69, "electron_masses_by_direction_mₑ": {"along a": 0.41, "along b": 0.6, "normal to the ab plane": 5.6}, "electron_density_of_states_mass_mₑ": 0.98, "effective_density_of_conduction_states_at_300_K_per_cm3": 2.4e+19, "distance_to_the_next_conduction_band_of_its_spin_eV": 0.0, "hole_mass_mₑ": 1.3, "hole_masses_by_direction_mₑ": {"along b": 0.46, "along a": 6.9, "normal to the ab plane": "over 50"}, "hole_density_of_states_mass_mₑ": 3.4, "effective_density_of_valence_states_at_300_K_per_cm3": 1.6e+20, "distance_to_the_next_valence_band_of_its_spin_eV": 0.0}, "structure": {"cell": {"a": 6.194, "b": 3.654, "c": 8.118, "beta": 105.44}, "sites": [["Rb", "1a", 0, 0, 0], ["Cr", "1a", 0.1372, 0, 0.5061], ["Sn", "1b", 0.6375, 0.5, 0.5032], ["S", "1a", 0.521, 0, 0.6849], ["S", "1a", 0.754, 0, 0.3231], ["S", "1b", 0.0449, 0.5, 0.6749], ["S", "1b", 0.2303, 0.5, 0.3363]], "relaxed_in": "r²SCAN+rVV10", "starting_structure": "a calculated one, made by putting other elements into a structure from the Materials Project or the Crystallography Open Database and relaxing it with the learned potential PET-OMat"}, "ground_state": {"method": "r²SCAN+rVV10", "program": "dft", "energy_above_hull_meV_per_atom": 0, "magnetic_order": "antiferromagnetic"}, "notes_on_the_results": {"notes": ["Holes: 0.46 mₑ along b, 6.89 along a and 1200 normal to the ab plane, with a harmonic mean of 1.30. Their density-of-states mass, with all bands and valleys, is 3.38 mₑ. At the edge's own wavevector, the next band of its spin lies 0.01 eV lower. Among the states within 0.1 eV of the edge, that vertical distance falls to zero."]}, "run_times": {"this_property": ["r²SCAN+rVV10 single point with band energies, 7 runs (28 atoms, 60 k-points, spin-polarised): from 27 s (bands at 1 k-point) to 6.0 min (bands at 190 k-points) on 16 vCPUs, summing to 17 min.", "BoltzTraP2, band interpolation and Boltzmann transport (28 atoms, 28 bands, 608 irreducible k-points): 18 s on 4 vCPUs (Intel Xeon).", "Together these used 4.5 vCPU-hours."]}}